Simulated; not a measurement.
{"formula": "Pd2RhSb", "space_group": "P4/mmm", "property": "electric field gradients and quadrupole couplings", "method": {"name": "r²SCAN", "program": "our DFT code", "known_error": "In our tests on 74 crystals, 83 quadrupole couplings of various elements lay typically 10% from the measured ones, and within 25% four times in five, though small ones can be far off."}, "notes": ["The gradients are for atoms at rest. Vzz is the tensor's principal value of largest size. A coupling is the size of eQVzz/h, for the isotope's tabulated quadrupole moment Q (Stone, IAEA, INDC(NDS)-0833, 2021).", "Spin–orbit coupling is left out, which can move the gradients at and beside Sb. In our tests it moved some heavy elements' by next to nothing, and Bi's in Bi₂Se₃ by over half.", "The gradient at Pd is what is left of large parts that cancel. In our repeats of gradients over 0.3 × 10²¹ V/m² that passed our other checks, our DFT code's and VASP's sizes differed by over a quarter at 3 of 36 sites of Pd and 12 of 55 of Pt."], "caution": "Some of these results are doubtful; see the notes after them.", "structure": {"cell": {"a": 3.925, "c": 4.105}, "sites": [["Pd", "2e", 0, 0.5, 0.5], ["Rh", "1a", 0, 0, 0], ["Sb", "1c", 0.5, 0.5, 0]], "relaxed_in": "r²SCAN", "starting_structure": "a calculated one from the Alexandria database"}, "values": {"sites": {"Pd": {"Vzz_1e21_V_per_m2": -8.44, "asymmetry": 0.2, "isotope": "105Pd", "quadrupole_coupling_size_MHz": 135, "highest_NQR_line_MHz": 40.1}, "Rh": {"Vzz_1e21_V_per_m2": -8.69, "asymmetry": 0.0}, "Sb": {"Vzz_1e21_V_per_m2": 7.12, "asymmetry": 0.0, "Vzz_axis": "along c", "isotope": "121Sb", "quadrupole_coupling_size_MHz": 93.5, "highest_NQR_line_MHz": 28.1}}}, "ground_state": {"method": "r²SCAN", "program": "our DFT code", "energy_above_hull_meV_per_atom": 75, "magnetic_order": "none"}, "notes_on_the_results": {"notes": ["By Löwdin's projections, Sb's p orbital along the axis of Vzz holds 1.02 electrons, and the two across it 1.03 each on average. These counts move charge from anions to cations, so they compare only between sites with like neighbours, and to about 0.03 electron. In our tests an imbalance of under 0.2 electron followed the gradient poorly.", "At Pd and Rh, a coarser mesh of k-points may change the gradient by up to a quarter, or by 0.04 × 10²¹ V/m² where it is small."]}, "run_times": {"this_property": ["Our DFT code, r²SCAN single point with electric field gradients (4 atoms, 15,200 k-points): 18 s on 16 vCPUs (AMD EPYC).", "Our DFT code, r²SCAN single point with electric field gradients (4 atoms, 6,300 k-points): 27 s on 4 vCPUs (AMD EPYC).", "Our DFT code, r²SCAN single point (4 atoms, 3,168 k-points): 23 s on 4 vCPUs (AMD EPYC).", "Together these used 8.1 vCPU-minutes."]}}